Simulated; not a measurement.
{"formula": "TeSeF", "space_group": "P-1", "property": "relaxed structure and formation energy", "method": {"name": "r²SCAN+rVV10", "program": "dft", "known_error": "On crystals of molecules or chains in our tests, it missed measured formation enthalpies by 0.07 eV per atom and volumes by 3% on average; but in 131 F-rich crystals, r²SCAN+rVV10, mostly without a U, made every volume smaller than the measured one, by 6% on average. Its competing phases and elements may have used any of our builds. Put on one zero, their energies agreed within 0.13 meV per atom in nine of ten, but about one magnetic run in fifty ended in another state."}, "notes": ["The values with spin–orbit coupling rest on a further run, with no atom moved. All the others leave it out.", "The hull is built from a list of measured and predicted phases of these elements, in the same method. Most of those were relaxed by a learned potential and then loosely by DFT, which in a few left the potential's cell as it was.", "Our list of phases has no other structure of this formula, so none was compared."], "caution": "Some of these results are doubtful; see the notes after them.", "structure": {"cell": {"a": 3.737, "b": 6.047, "c": 7.092, "alpha": 109.96, "beta": 103.79, "gamma": 107.13}, "sites": [["Te", "2i", 0.181, 0.0879, 0.2563], ["Se", "2i", 0.5291, 0.2495, 0.7738], ["F", "2i", 0.2758, 0.6605, 0.735]], "relaxed_in": "r²SCAN+rVV10", "before_relaxation": {"source": "a calculated one from the Alexandria database", "space_group": "P-1", "cell": {"a": 3.69, "b": 6.474, "c": 7.324, "alpha": 106.34, "beta": 104.46, "gamma": 104.94}, "sites": [["Te", "2i", 0.1661, 0.0685, 0.2554], ["Se", "2i", 0.4904, 0.235, 0.7446], ["F", "2i", 0.2747, 0.7029, 0.747]]}}, "values": {"formation_energy_eV_per_atom": -0.83, "energy_above_hull_meV_per_atom": 126, "cohesive_energy_eV_per_atom": 2.86, "band_gap_eV": 0.0, "states_at_fermi_level_per_eV_per_atom": 0.04, "unenhanced_sommerfeld_coefficient_mJ_per_K2_per_mol_of_atoms": 0.09, "density_g_per_cm3": 5.62, "volume_Å3_per_atom": 22.22, "magnetic_order": "none", "formation_energy_with_spin_orbit_eV_per_atom": -0.823, "band_gap_with_spin_orbit_eV": 0.0, "states_at_fermi_level_with_spin_orbit_per_eV_per_atom": 0.04, "dimensions_of_bonding": 1, "is_polar": false, "nearest_neighbours_Å": {"Te–F": 2.12, "Te–Se": 2.55}, "neighbours": {"Te": "1 F at 2.12 Å and 2 Se at 2.55 and 2.74 Å", "Se": "2 Te at 2.55 and 2.74 Å (90° apart)", "F": "1 Te at 2.12 Å"}, "lowest_mixture_of_other_formulas": [{"formula": "TeF4", "space_group": "P2_12_12_1", "share_of_atoms": 0.417, "formation_energy_eV_per_atom": -2.272, "structure_is_from": "the Materials Project"}, {"formula": "TeSe2", "space_group": "C2", "share_of_atoms": 0.417, "formation_energy_eV_per_atom": -0.014, "structure_is_from": "the Materials Project"}, {"formula": "Te2Se", "space_group": "C2", "share_of_atoms": 0.167, "formation_energy_eV_per_atom": -0.019, "structure_is_from": "our own calculations"}], "energy_above_that_mixture_meV_per_atom": 126}, "notes_on_the_results": {"notes": ["DFT reaches this structure both by itself and after a learned potential has taken the relaxation's first steps. No distortion of lower symmetry was looked for, except any that an order of spins or orbitals brings, so the crystal may be unstable against one.", "The states at the Fermi level are averaged over about 0.1 eV. Its bands overlap so little that this average may be what gives it most of them, so they and the Sommerfeld coefficient are only rough.", "Through its 2 Se and 1 F, Te shares corners with 2 Te (Te–Se–Te 90°).", "The strongest bonds, judged by their lengths, form chains, and the shortest contact between those is Se–F at 2.98 Å.", "The formation energy is relative to trigonal Te, trigonal Se and F₂ molecules.", "No moments survive from a start with parallel spins.", "It has no gap, as the valence and conduction bands overlap, by at least 0.07 eV.", "With spin–orbit coupling it has no gap, as the valence and conduction bands overlap by at least 0.05 eV. Without it there is none, as they overlap by at least 0.07 eV. The two overlaps come from different k-points, so a change in them needn't all be the coupling's.", "Its bands, in r²SCAN+rVV10, touch or overlap only slightly, and that functional can close a real gap."]}, "run_times": {"relaxation_and_ground_state": ["The learned potential PET-MAD, first guess at the structure, which DFT may not use (6 atoms): 14 s on 4 vCPUs (AMD EPYC).", "r²SCAN+rVV10 single point, 2 runs (6 atoms, 72 k-points, spin-polarised): 13 s each on 4 vCPUs (AMD EPYC).", "r²SCAN+rVV10 single point, 2 runs (6 atoms, 288 k-points, light settings): 6 s and 9 s (spin-polarised) on 16 vCPUs (AMD EPYC).", "r²SCAN+rVV10 relaxation, 5 runs (6 atoms): from 9 s (72 k-points, 11 steps) to 50 s (704 k-points, 12 steps) on 16 vCPUs (AMD EPYC), summing to 1.9 min.", "r²SCAN+rVV10 single point with band energies, 3 runs (6 atoms, 378 k-points): from 8 s (bands at 82 k-points) to 19 s (bands at 874 k-points) on 16 vCPUs (AMD EPYC), summing to 35 s.", "r²SCAN+rVV10 single point with density of states (6 atoms, 160 k-points, 1,280-point k-mesh for the density of states): 12 s on 16 vCPUs (AMD EPYC).", "r²SCAN+rVV10+SOC single point with density of states (6 atoms, 160 k-points, 1,280-point k-mesh for the density of states): 1.9 min on 16 vCPUs (AMD EPYC).", "r²SCAN+rVV10+SOC single point with band energies (6 atoms, 160 k-points, bands at 15 k-points): 13 s on 16 vCPUs (AMD EPYC).", "Together these used 83 vCPU-minutes."]}}